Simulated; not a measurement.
{"formula": "Zn4Al5", "space_group": "I4/mmm", "property": "orbital make-up of the electronic states", "method": {"name": "r²SCAN, with Löwdin's projections of the states", "program": "our DFT code", "known_error": "In our tests on 61 crystals, our DFT code and VASP agreed within 0.05 eV on a centre and 1 point on a share nine times in ten, but another choice of orbitals often changes a share by 10 to 60% of itself, and typically moves a centre by 0.1 eV, or by 0.3 for an early metal's d and 0.7 for a metal's p."}, "notes": ["Our DFT code projects the states on free atoms' orbitals, made orthogonal by Löwdin's method, and our own script averages over energy, so counts and shares are approximate.", "A shell's centre is the mean energy of the middle 80% of its filled states, over all its element's atoms, and its marks are the means around their 10% and 90% points. Its count includes its share of the bonds, so a formally empty shell has one too.", "In our tests against measurement (in arXiv:1505.05245 and arXiv:2007.11150), r²SCAN put the d states of Zn and Cd 1.6 to 3.2 eV too high.", "Energies are from the Fermi level, and states are counted down to −17 eV. A shell may have gaps between its marks, so its centre is a mean and needn't be a level. Weight in a distant band can pull a mark far out, and the centre too.", "Densities of states are of both spins, and are converged to about 5%, except beside narrow peaks and in dips. Those at the Fermi level are averaged over about 0.1 eV, so beside a steep edge they take in its tail."], "caution": "Some of these results are doubtful; see the notes after them.", "values": {"filled_shells": {"Zn 3d": {"electrons_per_atom": 9.9, "centre_eV": -7.93, "lower_mark_eV": -8.4, "upper_mark_eV": -7.5}, "Al 3p": {"electrons_per_atom": 2.5, "centre_eV": -4.55, "lower_mark_eV": -9.0, "upper_mark_eV": -0.9}}, "states_at_the_fermi_level_per_eV_per_atom": 0.35, "mean_states_per_eV_per_atom_in_ranges_from_the_fermi_level": {"−1.5 to 0 eV": 0.31, "−0.3 to 0 eV": 0.33, "0 to 0.3 eV": 0.33, "0 to 1.5 eV": 0.33}, "shares_at_the_fermi_level_percent": {"Al 3p": 45, "Zn 3d": 2, "the rest": 54}, "states_at_the_fermi_level_per_eV_per_atom_of_its_element": {"Zn 3d": 0.014, "Al 3p": 0.28}}, "structure": {"cell": {"a": 8.348, "c": 3.974}, "sites": [["Zn", "8i", 0.3365, 0, 0], ["Al", "2a", 0, 0, 0], ["Al", "8h", 0.3318, 0.3318, 0]], "relaxed_in": "r²SCAN", "starting_structure": "a calculated one from the Alexandria database"}, "ground_state": {"method": "r²SCAN", "program": "our DFT code", "energy_above_hull_meV_per_atom": 39, "magnetic_order": "none"}, "notes_on_the_results": {"notes": ["Within 1.5 eV of the Fermi level the density of states, per eV and atom and averaged over about 0.1 eV, is highest (0.36) at +1.30 eV. Within 1.5 eV of the Fermi level it is lowest (0.27) at +0.95 eV.", "The rest of the states lies in shells that aren't named, such as most elements' outer s, or in no orbital, as between the atoms. At the Fermi level it is so large that the named shells are a poor description. Most metals' empty p shells aren't projected on, so their neighbours' counts and shares take in part of that weight."]}, "run_times": {"this_property": ["Our DFT code, r²SCAN single point with density of states (9 atoms, 10×10×10 k-mesh, 18×18×18 k-mesh for the density of states): 20 s on 16 vCPUs (AMD EPYC)."]}}